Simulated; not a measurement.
{"formula": "LaRhAsN", "space_group": "P4/nmm", "property": "orbital make-up of the electronic states", "method": {"name": "r²SCAN, with Löwdin's projections of the states", "program": "our DFT code", "known_error": "In our tests on 61 crystals, our DFT code and VASP agreed within 0.05 eV on a centre and 1 point on a share nine times in ten, but another choice of orbitals often changes a share by 10 to 60% of itself, and typically moves a centre by 0.1 eV, or by 0.3 for an early metal's d and 0.7 for a metal's p."}, "notes": ["Our DFT code projects the states on free atoms' orbitals, made orthogonal by Löwdin's method, and our own script averages over energy, so counts and shares are approximate.", "A shell's centre is the mean energy of the middle 80% of its filled states, over all its element's atoms, and its marks are the means around their 10% and 90% points. Its count includes its share of the bonds, so a formally empty shell has one too.", "What a shell has below the lowest energy that is counted, as in the 2s bands of N, O and F, is left out, so its count can be short.", "Energies are from the Fermi level, and states are counted down to −12 eV, or −17 for As 4s. A shell may have gaps between its marks, so its centre is a mean and needn't be a level. Weight in a distant band can pull a mark far out, and the centre too.", "Densities of states are of both spins, and are converged to about 5%, except beside narrow peaks and in dips. Those at the Fermi level are averaged over about 0.1 eV, so beside a steep edge they take in its tail.", "The rest of the states lies in shells that aren't named, such as most elements' outer s, or in no orbital, as between the atoms. Most metals' empty p shells aren't projected on, so their neighbours' counts and shares take in part of that weight.", "The d shell of La is wide enough to take in part of the neighbours' states, so its weight in the filled states and at the Fermi level can be too high.", "The f shell of La is empty in the free atom, so its count is mixed in from other states, and its weight in the filled states and at the Fermi level depends much on the projection."], "caution": "The crystal's structure or ground state is in some doubt; see the notes after the results.", "values": {"filled_shells": {"La 5d": {"electrons_per_atom": 1.7, "centre_eV": -3.55, "lower_mark_eV": -6.8, "upper_mark_eV": -0.5}, "La 4f": {"electrons_per_atom": 0.2, "centre_eV": -2.64, "lower_mark_eV": -5.8, "upper_mark_eV": -0.4}, "Rh 4d": {"electrons_per_atom": 8.4, "centre_eV": -3.53, "lower_mark_eV": -6.1, "upper_mark_eV": -1.5}, "As 4s": {"electrons_per_atom": 1.3, "centre_eV": -12.37, "lower_mark_eV": -15.7, "upper_mark_eV": -7.2}, "As 4p": {"electrons_per_atom": 3.0, "centre_eV": -5.44, "lower_mark_eV": -7.3, "upper_mark_eV": -2.0}, "N 2p": {"electrons_per_atom": 3.9, "centre_eV": -4.11, "lower_mark_eV": -6.2, "upper_mark_eV": -2.4}}, "states_at_the_fermi_level_per_eV_per_atom": 0.37, "mean_states_per_eV_per_atom_in_ranges_from_the_fermi_level": {"−1.5 to 0 eV": 0.31, "−0.3 to 0 eV": 0.26, "0 to 0.3 eV": 0.52, "0 to 1.5 eV": 0.41}, "shares_at_the_fermi_level_percent": {"Rh 4d": 49, "La 5d": 25, "As 4p": 13, "La 4f": 5, "N 2p": 4, "As 4s": 1, "the rest": 3}, "states_at_the_fermi_level_per_eV_per_atom_of_its_element": {"La 5d": 0.37, "La 4f": 0.076, "Rh 4d": 0.72, "As 4s": 0.019, "As 4p": 0.19, "N 2p": 0.061}}, "structure": {"origin_choice": 2, "cell": {"a": 3.984, "c": 8.604}, "sites": [["La", "2c", 0.25, 0.25, 0.3441], ["Rh", "2a", 0.75, 0.25, 0], ["As", "2c", 0.25, 0.25, 0.8389], ["N", "2c", 0.25, 0.25, 0.6211]], "relaxed_in": "r²SCAN", "starting_structure": "a calculated one from the Alexandria database"}, "ground_state": {"method": "r²SCAN", "program": "our DFT code", "energy_above_hull_meV_per_atom": 0, "magnetic_order": "ferromagnetic", "kind_of_order_is_decided_in_this_method": false}, "notes_on_the_results": {"notes": ["Within 1.5 eV of the Fermi level the density of states, per eV and atom and averaged over about 0.1 eV, is highest (0.60) at −1.30 eV. It stays above half of that from −1.58 to −1.02 eV, which reaches beyond those 1.5 eV. Within 1.5 eV of the Fermi level it is lowest (0.22) at −0.70 eV.", "The remaining notes are on the crystal's structure and ground state.", "The magnetic order is undecided, since the lowest states are too close to rank with confidence. DFT often gives a metal weak moments that the real one lacks, so this one's may not be real."]}, "run_times": {"this_property": ["Our DFT code, r²SCAN single point with density of states (8 atoms, 324 k-points, 2,312-point k-mesh for the density of states, spin-polarised): 38 s on 16 vCPUs (AMD EPYC)."]}}